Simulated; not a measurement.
{"formula": "MgAu6Sn", "space_group": "P4/mmm", "property": "band gap", "method": {"name": "HSE06, without phonons or spin–orbit coupling", "program": "dft", "known_error": "In our tests HSE06 closed several narrow gaps, of up to 0.3 eV, and an optical one of 0.75 eV. A zero can also be false where the real crystal has a lower symmetry."}, "values": {"band_gap_eV": 0.0, "band_gap_with_spin_orbit_eV": null}, "structure": {"cell": {"a": 4.123, "c": 8.561}, "sites": [["Mg", "1a", 0, 0, 0], ["Au", "1c", 0.5, 0.5, 0], ["Au", "1d", 0.5, 0.5, 0.5], ["Au", "4i", 0, 0.5, 0.2372], ["Sn", "1b", 0, 0, 0.5]], "relaxed_in": "r²SCAN", "starting_structure": "a calculated one from the Alexandria database"}, "ground_state": {"method": "r²SCAN", "program": "dft", "energy_above_hull_meV_per_atom": 65, "band_gap_eV": 0.0, "band_gap_with_spin_orbit_eV": 0.0, "magnetic_order": "none"}, "notes_on_the_results": {"notes": ["HSE06 with spin–orbit coupling wasn't run, since so plain a metal would have no gap with it either."]}, "run_times": {"this_property": ["HSE06 single point with band energies (8 atoms, 128 k-points, bands at 11 k-points): 25 s on 16 vCPUs (AMD EPYC)."]}}